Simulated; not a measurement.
{"formula": "ZnRuO4", "space_group": "P2/c", "property": "surface energy and work function", "of": {"face": "(0 1 0)", "termination": "2 O, with Ru at 0.27 Å beneath it as cut"}, "method": {"name": "r²SCAN on a slab", "program": "dft"}, "notes": ["The cut breaks 17.4 Ru–O (2.00 to 2.02 Å) bonds per nm², for the two new faces together.", "The slab is bare and stoichiometric. A learned potential (PET-OMat) chose its cut and starting positions, from which r²SCAN relaxed it.", "The remaining notes are on the crystal's structure and ground state.", "r²SCAN can choose the wrong magnetic order, or give one to a crystal that really has none."], "caution": "Some of these results are doubtful; see the notes after them.", "values": {"surface_energy_J_per_m2": null, "work_function_eV": null}, "structure": {"cell": {"a": 4.575, "b": 5.546, "c": 5.027, "beta": 92.31}, "sites": [["Zn", "2e", 0, 0.1709, 0.25], ["Ru", "2f", 0.5, 0.6625, 0.25], ["O", "4g", 0.2374, 0.1314, 0.6033], ["O", "4g", 0.2838, 0.3869, 0.0706]], "relaxed_in": "r²SCAN", "starting_structure": "a calculated one from the Open Quantum Materials Database", "slab": {"atoms": 48, "thickness_A": 11.1, "surface_cell": {"a": 4.57, "b": 10.05, "gamma": 92.3}}}, "ground_state": {"method": "r²SCAN", "program": "dft", "energy_above_hull_meV_per_atom": 45, "magnetic_order": "antiferromagnetic"}, "notes_on_the_results": {"notes": ["The slab, or the cell that it's set against, may not have kept the crystal's state of spins and orbitals. So its figures are unreliable, and none is given as a value.", "The remaining notes are on the crystal's structure and ground state.", "In its magnetic order, a distortion strains the crystal by up to 0.2% and shifts atoms by up to 0.01 Å, which is averaged out in the structure that is given.", "Without a U, the gap in r²SCAN of a compound with moments on an open d shell can be several times too narrow.", "The ground state leaves out spin–orbit coupling, which is strong on Ru, and can change or remove the moments, and with them the order and any gap."], "on_the_method": {"known_error": "None applies, since it gives no value."}}, "run_times": {"this_property": ["The learned potential PET-OMat, first guess at the structure, which DFT may not use (24 atoms): 8 s on 4 vCPUs (Intel Xeon).", "The learned potential PET-OMat, screening and relaxations of candidate slabs, 4 runs: from 2.3 min (at most 96 atoms, 1 face) to 8.3 min (at most 96 atoms, 12 faces) on 16 vCPUs (AMD EPYC), summing to 17 min.", "r²SCAN relaxation in a fixed cell, 5 runs (spin-polarised, cell with vacuum): from 2.2 min (48 atoms, 56 k-points, 7 steps) to 4.1 min (72 atoms, 20 k-points, 9 steps) on 16 vCPUs (AMD EPYC), summing to 16 min.", "r²SCAN single point, 6 runs (spin-polarised): from 1.9 min (48 atoms, 72 k-points, cell with vacuum) to 4.6 min (72 atoms, 48 k-points, cell with vacuum) on 16 vCPUs (AMD EPYC), summing to 20 min.", "r²SCAN single point, 2 runs (24 atoms, spin-polarised): 79 s (912 k-points) and 1.7 min (864 k-points) on 16 vCPUs.", "Together these used 15 vCPU-hours.", "These runs were for 5 cuts of its faces together."]}}